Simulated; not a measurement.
{"formula": "Rb4Cu3Br10", "space_group": "I4/mmm", "property": "relaxed structure and formation energy", "method": {"name": "r²SCAN+U+rVV10 (U = 3 eV on Cu)", "program": "dft", "known_error": "On oxides, oxysalts and halides of mono- and divalent Cu in our tests, each left out of the fit of its elements' energies, it missed measured formation enthalpies by 0.02 eV per atom on average. Its competing phases and elements may have used any of our builds. Put on one zero, their energies agreed within 0.13 meV per atom in nine of ten, but about one magnetic run in fifty ended in another state."}, "notes": ["A learned potential took the relaxation's first steps, and DFT finished it. No distortion of lower symmetry was looked for, except any that an order of spins or orbitals brings, so the crystal may be unstable against one.", "The hull is built from a list of measured and predicted phases of these elements, in the same method. Most of those were relaxed by a learned potential and then loosely by DFT, which in a few left the potential's cell as it was.", "The energies of the metals with a U, and of O₂, F₂ and Cl₂, each have a shift that is fitted to measured formation enthalpies.", "The states at the Fermi level are averaged over about 0.1 eV.", "A label such as Rb1 counts that element's sites, in the structure's order.", "The formation energy is relative to bcc Rb, Cu's fitted energy and solid Br₂.", "Our list of phases has no other structure of this formula, so none was compared.", "r²SCAN+U+rVV10 can choose the wrong magnetic order, or give one to a crystal that really has none."], "caution": "Some of these results are doubtful; see the notes after them.", "structure": {"cell": {"a": 5.094, "c": 37.173}, "sites": [["Rb", "4e", 0, 0, 0.3], ["Rb", "4e", 0, 0, 0.4321], ["Cu", "2a", 0, 0, 0], ["Cu", "4e", 0, 0, 0.1397], ["Br", "4c", 0, 0.5, 0], ["Br", "4e", 0, 0, 0.0682], ["Br", "4e", 0, 0, 0.2085], ["Br", "8g", 0, 0.5, 0.1359]], "relaxed_in": "r²SCAN+U+rVV10 (U = 3 eV on Cu)", "before_relaxation": {"source": "a calculated one from the Alexandria database", "space_group": "I4/mmm", "cell": {"a": 5.198, "c": 37.97}, "sites": [["Rb", "4e", 0, 0, 0.3], ["Rb", "4e", 0, 0, 0.4323], ["Cu", "2a", 0, 0, 0], ["Cu", "4e", 0, 0, 0.1391], ["Br", "4c", 0, 0.5, 0], ["Br", "4e", 0, 0, 0.0675], ["Br", "4e", 0, 0, 0.2072], ["Br", "8g", 0, 0.5, 0.1355]]}}, "values": {"formation_energy_eV_per_atom": -1.168, "energy_above_hull_meV_per_atom": 18, "band_gap_eV": 0.0, "states_at_fermi_level_per_eV_per_atom": 0.31, "unenhanced_sommerfeld_coefficient_mJ_per_K2_per_mol_of_atoms": 0.72, "density_g_per_cm3": 4.58, "volume_Å3_per_atom": 28.37, "magnetic_order": "ferrimagnetic", "kind_of_order_is_decided_in_this_method": false, "net_moment_μB_per_formula_unit": 0.42, "dimensions_of_bonding": 3, "is_polar": false, "nearest_neighbours_Å": {"Cu–Br": 2.54, "Rb–Br": 3.4}, "neighbours": {"Rb1": "9 Br (1 at 3.40, 4 at 3.49 and 4 at 3.62 Å)", "Rb2": "12 Br (4 at 3.58, 4 at 3.59 and 4 at 3.60 Å) [RbBr₁₂ cuboctahedron]", "Cu1": "6 Br (2 at 2.54 and 4 at 2.55 Å) [CuBr₆ octahedron]", "Cu2": "6 Br (4 at 2.55, 1 at 2.56 and 1 at 2.66 Å) [CuBr₆ octahedron, angles 87 to 93°]", "Br1, Br2 and Br4": "2 Cu at 2.54 to 2.66 Å (174 to 180° apart) and 4 Rb at 3.49 to 3.60 Å", "Br3": "1 Cu at 2.56 Å and 5 Rb (1 at 3.40 and 4 at 3.62 Å)"}, "lowest_mixture_of_other_formulas": [{"formula": "Rb3Cu2Br7", "space_group": "Ccce", "share_of_atoms": 0.706, "formation_energy_eV_per_atom": -1.231, "structure_is_by_analogy": true}, {"formula": "RbCuBr3", "space_group": "C222_1", "share_of_atoms": 0.294, "formation_energy_eV_per_atom": -1.076, "structure_is_by_analogy": true}], "energy_above_that_mixture_meV_per_atom": 18}, "notes_on_the_results": {"notes": ["Through its 6 Br, Cu1 shares corners with 6 Cu (Cu–Br–Cu 180°). Through its 6 Br, Cu2 shares corners with 5 Cu (Cu–Br–Cu 174 to 180°). That count leaves out Rb.", "The relaxed crystal is itself among the listed phases, one from Alexandria.", "The magnetic order is undecided, since the lowest states are too close to rank with confidence.", "Occupations of the d shells' natural orbitals, out of 1 for each spin, with U = 3 eV on Cu: Cu1, majority 1.00 × 3, 0.95, 0.93 and minority 1.00 × 3, 0.90, 0.89; Cu2, majority 1.00 × 3, 0.96, 0.94 and minority 1.00 × 3, 0.90, 0.88.", "The crystal comes out as a metal with its U, which suits insulators: a U favours moments, and an order of charges or orbitals that would open a gap can be missed."]}, "run_times": {"relaxation_and_ground_state": ["The learned potential PET-MAD, first guess at the structure, which DFT may not use (17 atoms): 14 s on 4 vCPUs (AMD EPYC).", "r²SCAN+U+rVV10 single point, 2 runs (17 atoms): 19 s (81 k-points, light settings) and 46 s (25 k-points, spin-polarised) on 4 vCPUs (Intel Xeon).", "r²SCAN+U+rVV10 single point, 11 runs: from 6 s (17 atoms, 81 k-points, spin-polarised, light settings) to 36 s (34 atoms, 100 k-points, spin-polarised, light settings) on 16 vCPUs, summing to 2.7 min.", "r²SCAN+U+rVV10 relaxation (17 atoms, 81 k-points, spin-polarised, 7 steps): 39 s on 16 vCPUs (AMD EPYC).", "r²SCAN+U+rVV10 single point with band energies (17 atoms, 200 k-points, bands at 74 k-points, spin-polarised): 76 s on 16 vCPUs (Intel Xeon).", "Together these used 79 vCPU-minutes."]}}